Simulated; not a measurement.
{"material": "amorphous SiO₂/largely crystalline HfO₂ with an oxide layer of Po", "family": "dipole layers between amorphous silica and largely crystalline hafnia", "design": {"dopant": "Po", "codopant": null, "share": 50}, "added_cations_1e14_per_cm2": {"Po": 7.26}, "method": "Learned potentials made this structure. NEP89 quenched the two films, and PET-MAD relaxed them, and then, with every mass set to 25 u, melted the middle of the stack at 5000 K, held it at 3200 K for 4.5 ps, cooled it to 1400 K in 9 ps and then to 100 K, and relaxed it. r²SCAN at 500 eV (PAW, Γ point, dipole correction) then relaxed it for up to 12 steps, towards 0.12 eV/Å. Atoms tagged 0 stayed where the potentials put them, and those tagged 2 moved as one body. The undoped stacks' and crystalline oxides' values were calculated beforehand in the DFT code, with the same PAW files. A threshold shift is the vacuum step of a blank, which is the same stack with a layer of HfO₂, less this stack's.", "check_against_measurements": "This method missed its check: for six elements, differences between mean shifts were 0.32 V off, where 0.25 was allowed and predicting no change gives 0.44. That supports a large change's direction, and not its size. The other quantities are unchecked. No measured shift was compared for Po.", "limits": "There is no silicon channel, gate metal or fixed charge, and the layer was put at the interface by hand. The potentials have no explicit long-range electrostatics. PET-MAD's energies favour large dipoles more than r²SCAN's do, so it probably exaggerates differences between layers. The slab's free faces can set its gap. The melt's height is fixed by an assumed volume for each oxide, which the added thickness mostly repeats.", "note": "This is one small glass. Its step scatters from glass to glass by 0.6 to 1.2 V, depending on the layer, so only the mean of many is a prediction. A state's shares are as the DFT code divides it among the atoms, and another division would give other shares.", "zero_of_the_shifts": "The blank only adds HfO₂ to HfO₂, which should shift nothing, yet its vacuum step lies 0.26 ± 0.05 V from that of the stack with no layer, for an unknown cause. So the zero of these shifts is unsure by about that much, and those from the blank were mostly more negative than the measured ones.", "threshold_shift_of_all_cells_V": {"mean": -0.785, "standard_error": 0.059, "cells": 126, "mean_from_the_stack_with_no_layer": -0.517}, "r2SCAN": {"vacuum_step_hafnia_less_silica_eV": -1.003, "slab_gap_eV": 2.651, "highest_filled_state_shares": {"O": 0.95, "Si": 0.0, "Hf": 0.05, "Po": 0.0}, "lowest_empty_state_shares": {"O": 0.49, "Si": 0.02, "Hf": 0.03, "Po": 0.47}, "threshold_shift_V": -0.855, "largest_force_left_eV_per_angstrom": 0.092, "dopants": {"Po": {"effective_coordination_number": 3.82, "oxygen_bond_angstrom": 2.108, "share_of_its_oxygens_on_Si": 0.34, "share_of_its_oxygens_on_Hf": 0.66}}, "Si_O_Si_bridges": 40, "oxygens_on_one_Si": 16, "O_O_bonds": 0}, "structure_from_the_learned_potentials": {"cell_angstrom": [10.5, 10.5, 30.0], "elements": "O O Si O Si O O O O O Si Si O O O O O O O Si O O Si O O O O O Si O O O O Si O Si O Si O O Si O O O Si O O O Si O Si Si Si Si Si O O O O O O O O O Si Si Si Si O Si O Si Hf O O O Hf Hf O O O O O O Hf Hf O O O O O O O O O O O O O O O Hf Hf O O Hf Hf O O Hf Hf O O O Hf O O Hf Hf Hf O Hf O O O O O Hf O O Hf Hf O Hf O O O O Hf Hf O O Hf Hf Po O O O Po Po O O O O O O O O O Po O Po O O Po Po O Po", "tags": "000100110111100000111011001101010000010101100100101111111100111110000000112212212121222121111221222222112111122221221122112121122211211112121112111111111111111111111111", "positions_angstrom": [[3.497, 2.172, 6.463], [4.709, 10.22, 8.79], [0.591, 2.062, 8.825], [7.427, 2.559, 9.34], [2.102, 1.363, 6.473], [1.678, 7.81, 5.365], [0.773, 2.172, 10.414], [2.541, 5.844, 13.103], [9.574, 1.588, 8.481], [8.564, 0.64, 10.813], [7.221, 4.047, 9.883], [2.377, 5.092, 11.672], [8.503, 8.089, 14.616], [1.025, 2.388, 5.808], [9.637, 4.157, 6.556], [4.038, 8.484, 6.017], [7.383, 0.137, 8.432], [5.687, 0.768, 6.623], [5.164, 7.918, 10.734], [3.044, 2.061, 18.376], [9.569, 6.775, 10.883], [10.448, 8.305, 9.098], [4.599, 1.032, 9.789], [8.693, 4.424, 10.552], [1.365, 6.654, 7.746], [8.922, 6.267, 8.177], [7.646, 7.871, 9.725], [2.42, 7.982, 10.009], [2.509, 8.99, 6.123], [3.921, 10.002, 13.217], [2.26, 10.498, 5.598], [3.104, 1.154, 10.42], [4.19, 7.248, 8.394], [8.236, 1.189, 9.3], [9.948, 6.637, 5.83], [6.011, 10.142, 7.764], [7.526, 5.428, 6.136], [3.904, 7.217, 9.985], [5.747, 3.474, 6.538], [6.901, 6.486, 12.071], [4.978, 2.168, 7.078], [0.847, 5.05, 11.141], [2.76, 3.508, 11.678], [4.911, 2.234, 8.721], [9.001, 5.64, 6.685], [8.016, 2.726, 20.602], [5.216, 6.1, 6.498], [1.629, 1.094, 8.022], [2.121, 2.086, 11.313], [0.963, 3.523, 8.185], [2.487, 6.152, 14.74], [9.151, 7.315, 9.415], [6.778, 7.775, 11.135], [8.699, 9.708, 14.999], [9.758, 5.293, 11.464], [2.097, 0.566, 15.854], [4.745, 9.234, 16.692], [8.684, 0.102, 13.579], [6.573, 4.87, 8.591], [2.074, 9.091, 7.676], [7.388, 9.076, 11.957], [5.584, 0.944, 11.04], [10.202, 9.392, 11.874], [6.096, 4.057, 11.037], [8.732, 10.035, 12.007], [6.244, 4.941, 6.984], [4.938, 7.596, 7.026], [1.471, 7.997, 8.671], [6.199, 8.6, 7.298], [1.042, 6.544, 6.147], [1.518, 5.007, 5.863], [0.704, 3.779, 6.583], [7.937, 6.316, 18.911], [1.629, 8.988, 14.062], [6.318, 6.532, 22.82], [9.818, 4.009, 22.63], [9.872, 9.335, 20.475], [8.068, 5.417, 23.112], [8.064, 9.296, 24.566], [8.104, 10.136, 20.919], [6.318, 4.008, 22.628], [7.238, 2.145, 17.018], [2.818, 6.532, 22.821], [4.649, 5.143, 21.01], [4.568, 5.418, 23.112], [1.066, 0.169, 23.098], [8.071, 6.857, 24.632], [10.036, 1.777, 18.458], [9.817, 1.289, 22.812], [6.37, 10.464, 18.744], [8.284, 5.394, 20.942], [7.24, 5.845, 14.842], [4.467, 1.918, 17.66], [4.565, 9.297, 24.569], [4.568, 6.856, 24.635], [9.265, 4.236, 15.615], [6.315, 9.26, 22.616], [4.566, 4.043, 24.581], [9.818, 6.535, 22.81], [4.566, 1.601, 24.626], [9.818, 9.263, 22.614], [6.319, 8.007, 24.202], [6.195, 9.41, 20.338], [4.542, 0.079, 21.028], [2.818, 9.258, 22.615], [5.941, 0.641, 16.972], [8.948, 2.964, 17.334], [9.945, 1.882, 15.889], [8.94, 6.695, 17.079], [1.067, 5.417, 23.11], [9.818, 8.005, 24.197], [1.068, 4.043, 24.582], [1.067, 1.601, 24.628], [2.363, 8.526, 17.28], [2.818, 8.006, 24.203], [2.817, 1.284, 22.81], [4.252, 8.573, 19.538], [3.292, 9.6, 15.258], [9.818, 2.751, 24.21], [6.317, 2.75, 24.208], [9.577, 5.094, 13.081], [2.774, 9.801, 20.359], [8.066, 4.043, 24.584], [0.925, 6.398, 15.199], [2.816, 4.008, 22.627], [9.311, 4.546, 18.623], [2.924, 6.12, 18.636], [4.566, 0.168, 23.096], [1.063, 6.856, 24.632], [6.317, 1.284, 22.814], [9.397, 6.248, 15.226], [9.573, 4.004, 20.519], [8.067, 1.601, 24.63], [2.839, 4.923, 20.223], [0.955, 0.028, 21.029], [7.505, 3.143, 13.426], [9.488, 7.488, 19.723], [1.066, 9.296, 24.568], [0.52, 0.557, 17.155], [8.067, 0.171, 23.097], [0.031, 9.508, 18.473], [0.953, 4.996, 20.892], [4.157, 7.622, 17.843], [2.817, 2.75, 24.206], [1.784, 9.628, 12.232], [4.734, 0.737, 15.211], [1.964, 2.715, 17.283], [3.543, 7.369, 15.131], [2.858, 2.818, 15.349], [6.341, 7.631, 15.234], [2.417, 0.615, 18.804], [3.192, 4.879, 15.52], [9.972, 9.828, 15.929], [6.565, 4.704, 18.975], [4.752, 2.744, 13.343], [3.478, 5.799, 10.671], [1.239, 3.431, 14.308], [3.128, 3.102, 19.616], [6.766, 7.645, 19.729], [5.542, 0.884, 13.21], [1.68, 1.194, 12.614], [6.132, 4.539, 13.022], [1.528, 8.142, 20.115], [6.035, 6.948, 17.13], [0.802, 7.523, 18.289], [6.085, 3.424, 20.407], [7.25, 9.932, 15.733], [9.703, 2.965, 14.05]]}, "structure_after_r2SCAN": {"cell_angstrom": [10.5, 10.5, 30.0], "elements": "O O Si O Si O O O O O Si Si O O O O O O O Si O O Si O O O O O Si O O O O Si O Si O Si O O Si O O O Si O O O Si O Si Si Si Si Si O O O O O O O O O Si Si Si Si O Si O Si Hf O O O Hf Hf O O O O O O Hf Hf O O O O O O O O O O O O O O O Hf Hf O O Hf Hf O O Hf Hf O O O Hf O O Hf Hf Hf O Hf O O O O O Hf O O Hf Hf O Hf O O O O Hf Hf O O Hf Hf Po O O O Po Po O O O O O O O O O Po O Po O O Po Po O Po", "tags": "000100110111100000111011001101010000010101100100101111111100111110000000112212212121222121111221222222112111122221221122112121122211211112121112111111111111111111111111", "positions_angstrom": [[3.497, 2.172, 6.463], [4.709, 10.22, 8.79], [0.591, 2.062, 8.825], [7.412, 2.546, 9.323], [2.102, 1.363, 6.473], [1.678, 7.81, 5.365], [0.766, 2.14, 10.416], [2.515, 5.853, 12.966], [9.574, 1.588, 8.481], [8.568, 0.661, 10.801], [7.212, 4.033, 9.858], [2.364, 5.066, 11.563], [8.498, 8.078, 14.34], [1.025, 2.388, 5.808], [9.637, 4.157, 6.556], [4.038, 8.484, 6.017], [7.383, 0.137, 8.432], [5.687, 0.768, 6.623], [5.134, 7.92, 10.731], [2.934, 2.07, 18.092], [9.561, 6.785, 10.85], [10.448, 8.305, 9.098], [4.598, 1.031, 9.768], [8.697, 4.414, 10.48], [1.365, 6.654, 7.746], [8.922, 6.267, 8.177], [7.632, 7.87, 9.704], [2.416, 7.96, 10.013], [2.509, 8.99, 6.123], [3.891, 9.904, 13.017], [2.26, 10.498, 5.598], [3.114, 1.126, 10.423], [4.19, 7.248, 8.394], [8.236, 1.189, 9.3], [9.948, 6.637, 5.83], [6.011, 10.142, 7.764], [7.526, 5.428, 6.136], [3.903, 7.199, 9.969], [5.747, 3.474, 6.538], [6.856, 6.482, 12.04], [4.978, 2.168, 7.078], [0.846, 5.025, 11.0], [2.76, 3.49, 11.623], [4.911, 2.234, 8.721], [9.001, 5.64, 6.685], [7.855, 2.751, 20.133], [5.216, 6.1, 6.498], [1.629, 1.094, 8.022], [2.122, 2.059, 11.301], [0.963, 3.523, 8.185], [2.484, 6.078, 14.613], [9.139, 7.33, 9.389], [6.75, 7.767, 11.103], [8.666, 9.664, 14.831], [9.77, 5.287, 11.356], [1.987, 0.559, 15.567], [4.752, 9.154, 16.413], [8.662, 0.146, 13.471], [6.573, 4.87, 8.591], [2.074, 9.091, 7.676], [7.337, 9.093, 11.9], [5.613, 0.942, 10.992], [10.159, 9.344, 11.801], [6.086, 4.061, 11.002], [8.706, 10.015, 11.941], [6.244, 4.941, 6.984], [4.938, 7.596, 7.026], [1.471, 7.997, 8.671], [6.199, 8.6, 7.298], [1.042, 6.544, 6.147], [1.518, 5.007, 5.863], [0.704, 3.779, 6.583], [7.763, 6.348, 18.532], [1.604, 8.854, 13.874], [6.156, 6.592, 22.429], [9.656, 4.069, 22.239], [9.699, 9.346, 20.133], [7.906, 5.476, 22.721], [7.902, 9.356, 24.174], [7.957, 10.181, 20.547], [6.156, 4.067, 22.237], [7.115, 2.144, 16.623], [2.656, 6.591, 22.43], [4.504, 5.215, 20.616], [4.406, 5.477, 22.721], [0.904, 0.229, 22.706], [7.909, 6.917, 24.241], [9.924, 1.848, 18.209], [9.655, 1.348, 22.421], [6.272, 10.511, 18.468], [8.098, 5.408, 20.552], [7.207, 5.792, 14.663], [4.364, 1.926, 17.39], [4.403, 9.356, 24.178], [4.406, 6.916, 24.244], [9.26, 4.23, 15.406], [6.153, 9.32, 22.225], [4.404, 4.103, 24.19], [9.656, 6.594, 22.419], [4.404, 1.661, 24.235], [9.656, 9.322, 22.223], [6.157, 8.066, 23.811], [6.036, 9.416, 20.03], [4.372, 0.12, 20.636], [2.656, 9.317, 22.224], [5.845, 0.642, 16.716], [8.797, 2.985, 17.075], [9.813, 1.857, 15.647], [8.881, 6.78, 16.754], [0.905, 5.477, 22.72], [9.656, 8.064, 23.806], [0.906, 4.103, 24.192], [0.905, 1.66, 24.237], [2.315, 8.552, 16.984], [2.656, 8.066, 23.812], [2.655, 1.343, 22.419], [4.137, 8.548, 19.225], [3.176, 9.525, 15.124], [9.656, 2.81, 23.819], [6.155, 2.809, 23.817], [9.588, 5.108, 12.958], [2.623, 9.764, 20.029], [7.904, 4.102, 24.193], [0.934, 6.346, 15.085], [2.654, 4.067, 22.236], [9.196, 4.622, 18.261], [2.791, 6.086, 18.269], [4.404, 0.227, 22.705], [0.901, 6.915, 24.241], [6.155, 1.344, 22.423], [9.388, 6.225, 14.949], [9.428, 4.034, 20.15], [7.905, 1.66, 24.239], [2.685, 4.935, 19.89], [0.801, 0.032, 20.642], [7.492, 3.147, 13.314], [9.374, 7.503, 19.334], [0.904, 9.355, 24.177], [0.454, 0.615, 16.936], [7.905, 0.23, 22.706], [-0.043, 9.543, 18.183], [0.785, 5.035, 20.501], [4.06, 7.559, 17.552], [2.655, 2.809, 23.815], [1.734, 9.616, 12.104], [4.577, 0.698, 15.016], [1.857, 2.702, 16.991], [3.57, 7.271, 15.014], [2.79, 2.736, 15.082], [6.347, 7.612, 15.05], [2.276, 0.625, 18.472], [3.199, 4.771, 15.301], [9.947, 9.79, 15.733], [6.42, 4.719, 18.554], [4.735, 2.676, 13.233], [3.48, 5.753, 10.576], [1.182, 3.412, 14.072], [3.009, 3.101, 19.332], [6.662, 7.672, 19.437], [5.492, 0.801, 13.096], [1.683, 1.165, 12.596], [6.098, 4.512, 12.979], [1.419, 8.085, 19.791], [6.045, 6.922, 16.92], [0.646, 7.558, 17.978], [5.963, 3.497, 20.038], [7.186, 9.857, 15.519], [9.669, 2.929, 13.859]]}, "run_times": ["melt and quench of 2 cells with the learned potential PET-MAD, 64 runs (168 atoms): 2,073 to 5,626 s each on 4 vCPUs (AMD EPYC, Intel Xeon).", "r²SCAN relaxation, 128 runs (168 atoms): 518 to 2,267 s each on 16 vCPUs (AMD EPYC, Intel Xeon).", "HSE06 single point, 4 runs (168 atoms): 678 to 897 s each on 16 vCPUs (AMD EPYC)."]}